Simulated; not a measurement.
{"formula": "Hf2ZrPt4Sb4", "space_group": "I-42m", "property": "doping limits", "method": {"name": "r²SCAN supercells of the charged native defects, at one k-point, corrected for their size, and set against HSE06's band edges", "program": "VASP 6.6.1, with our DFT code for the band edges and the permittivity, and pydefect 0.10.1 for the correction", "known_error": "Where two crystals' limits differed by 0.75 eV or more, the one with the lower value had reached the higher measured carrier density in 26 of 26 p-type pairs, mostly against three oxides, and 36 of 47 n-type ones, and in wide gaps the limits can be too hopeful by 0.7 eV or more."}, "notes": ["A limit is the Fermi level at which the first of these native defects costs nothing, and says nothing of whether a dopant dissolves or is shallow.", "The remaining notes are on the crystal's structure and ground state.", "The gap in r²SCAN is typically 20 to 30% too narrow, by our tests.", "With spin–orbit coupling a gap in r²SCAN is usually too narrow, so it needn't be nearer the real one than the gap without."], "structure": {"cell": {"a": 6.371, "c": 12.482}, "sites": [["Hf", "4d", 0, 0.5, 0.25], ["Zr", "2a", 0, 0, 0], ["Pt", "8i", 0.2358, 0.2358, 0.1321], ["Sb", "4c", 0, 0.5, 0], ["Sb", "4e", 0, 0, 0.2662]], "relaxed_in": "r²SCAN", "starting_structure": "a calculated one from the Open Quantum Materials Database"}, "values": {"host_band_gap_eV": 1.47, "p_type_limit_above_valence_band_eV": 0.28, "n_type_limit_below_conduction_band_eV": -0.04, "growth_for_these_limits": "the best for each doping"}, "ground_state": {"method": "r²SCAN", "program": "our DFT code", "energy_above_hull_meV_per_atom": 0, "magnetic_order": "none"}, "notes_on_the_results": {"notes": ["The limits are from vacancies of Hf, Zr, Pt and Sb; interstitial Hf, Zr, Pt and Sb; the antisites Hf on Zr, Hf on Pt, Hf on Sb, Zr on Hf, Zr on Pt, Zr on Sb, Pt on Hf, Pt on Zr, Pt on Sb, Sb on Hf, Sb on Zr and Sb on Pt. Net charges are in brackets, with any spin. The elements' usual charges are no guide here, so each is taken with its electrons paired at growing charges of both signs, up to one that is too great for it, and beyond 4 only as far as its ions' full charges lead. Unpaired electrons are tried where one of those states has a level for them. A listed state needn't be the defect's stable one anywhere in the gap, and at a high charge may include carriers that the host traps beside it. A defect that rebuilds its bonds in a way that wasn't calculated may cost less, which would make a limit too hopeful. The supercell has 55 atoms, and its images lie 11.8 Å apart. There, at one mean-value k-point, away from Γ, VASP relaxed 309 defect structures with PBEsol, and then, with r²SCAN, each defect's best at each charge that it held. A relaxation stops, often at its first step in the second functional, once it is predicted to gain under 4 meV more in the first or 8 meV in the second, and that gain is counted. One that runs out of steps may have up to 50 meV left. The size correction (after Kumagai and Oba) uses a static permittivity of 17.8 to 18.4 by axis.", "Aligned by the mean electrostatic potential, HSE06's valence-band top lies 0.17 eV below r²SCAN's, and its conduction-band bottom 0.03 eV above r²SCAN's, whose gap is 1.27 eV with the supercell's settings. These values leave out spin–orbit coupling, which narrows the ground state's gap by 0.15 eV. The chemical potentials are bounded by the crystal's competing phases, calculated in our DFT code with r²SCAN at 0 K. Any lower form of its own formula is ignored.", "p-type limit: 0.28 eV, counted from the valence-band top into the gap. With the Fermi level there, interstitial Hf (4+) costs nothing. By HSE06's edges that is too near the edge to tell whether p-type doping is hindered. This is in the growth that favours p-type doping most, with chemical potentials, counted from the elements at 0 K, of −1.86 eV for Hf, −2.07 eV for Zr, −0.91 eV for Pt and −0.34 eV for Sb, in equilibrium with solid Hf₃Pt₄Sb₄ from OQMD, solid Zr₃Pt₄Sb₄ from OQMD, solid HfPt₃ from the Materials Project and solid PtSb₂ from the Materials Project. The limit depends on how stable solid Hf₃Pt₄Sb₄ really is, for which only a predicted structure was used.", "In that growth, with the Fermi level at the valence-band top, the formation energies, in the order in which the donors would pin it, are −1.12 eV for interstitial Hf (4+), −1.09 eV for interstitial Zr (4+), −0.28 eV for interstitial Zr (3+, spin 1/2), −0.25 eV for interstitial Hf (3+, spin 1/2), −0.03 eV for interstitial Sb (3+), 0.86 eV for Zr on Pt (4+), 0.95 eV for Hf on Pt (4+), 0.64 eV for interstitial Zr (2+, spin 1), 0.74 eV for interstitial Hf (2+, spin 1), 1.25 eV for Zr on Pt (3+, spin 1/2), 1.38 eV for Hf on Pt (3+, spin 1/2), 1.70 eV for Sb on Pt (3+), 1.43 eV for interstitial Pt (2+, spin 1), 2.99 eV for Pt on Zr (4+), 3.13 eV for interstitial Pt (4+), 2.49 eV for interstitial Pt (3+, spin 1/2), 1.74 eV for Zr on Pt (2+, spin 1), 2.64 eV for Pt on Zr (3+, spin 1/2), 1.92 eV for Hf on Pt (2+, spin 1), 4.06 eV for the Zr vacancy (4+), 1.08 eV for interstitial Pt (+, spin 1/2), 3.45 eV for Hf on Sb (3+), 2.46 eV for Pt on Zr (2+), 3.79 eV for Zr on Sb (3+), 3.82 eV for the Zr vacancy (3+, spin 1/2), 2.56 eV for Pt on Hf (2+), 2.58 eV for Sb on Pt (2+, spin 1/2), 4.15 eV for the Sb vacancy (3+), 1.40 eV for Sb on Zr (+), 3.05 eV for Hf on Sb (2+, spin 1/2), 3.39 eV for Zr on Sb (2+, spin 1/2), 1.77 eV for interstitial Zr (+, spin 3/2), 3.59 eV for the Zr vacancy (2+, spin 1), 3.76 eV for the Sb vacancy (2+, spin 1/2), 1.88 eV for interstitial Hf (+, spin 1/2), 2.04 eV for Sb on Hf (+), 2.19 eV for interstitial Sb (+), 2.45 eV for Zr on Pt (+, spin 1/2), 2.67 eV for Hf on Pt (+, spin 1/2), 2.83 eV for Pt on Zr (+, spin 1/2), 2.87 eV for Pt on Sb (+), 2.88 eV for Hf on Sb (+, spin 1), 2.89 eV for Pt on Hf (+, spin 1/2), 3.03 eV for Sb on Pt (+), 3.10 eV for Zr on Sb (+, spin 1), 3.40 eV for the Hf vacancy (+, spin 1/2), 3.63 eV for the Zr vacancy (+, spin 3/2) and 3.90 eV for the Sb vacancy (+). Where a defect costs more at a greater charge, by these energies it never takes that charge with the Fermi level in the gap. Interstitial Hf (4+) has 4 Pt at 2.71 Å and 2 Sb at 3.08 Å.", "n-type limit: −0.04 eV, counted from the conduction-band bottom into the gap, and so inside the band. Only with the Fermi level there would the Hf vacancy (4−) cost nothing. By HSE06's edges that is too near the edge to tell whether n-type doping is hindered. This is in the growth that favours n-type doping most, with chemical potentials, counted from the elements at 0 K, of −0.97 eV for Hf, −1.18 eV for Zr, −1.47 eV for Pt and −0.45 eV for Sb, in equilibrium with solid Hf₃Pt₄Sb₄ from OQMD, solid Zr₃Pt₄Sb₄ from OQMD, solid HfPt from the Materials Project and solid ZrSb from the Materials Project. The limit depends on how stable solid Hf₃Pt₄Sb₄ and solid Zr₃Pt₄Sb₄ really are, for which only a predicted structure was used.", "In that growth, with the Fermi level at the conduction-band bottom, the formation energies, in the order in which the acceptors would pin it, are 0.18 eV for the Hf vacancy (4−), 0.98 eV for the Zr vacancy (4−), 0.94 eV for the Hf vacancy (3−, spin 1/2), 1.60 eV for the Pt vacancy (4−), 1.26 eV for the Pt vacancy (3−, spin 1/2), 1.80 eV for Pt on Sb (4−, spin 1/2), 1.10 eV for the Pt vacancy (2−), 1.66 eV for the Zr vacancy (3−, spin 1/2), 2.29 eV for Pt on Hf (4−), 1.88 eV for Pt on Sb (3−, spin 1), 2.61 eV for Zr on Pt (4−), 2.70 eV for the Sb vacancy (4−, spin 1/2), 2.83 eV for Pt on Zr (4−), 2.96 eV for Hf on Pt (4−), 2.23 eV for Zr on Pt (3−, spin 1/2), 5.50 eV for Sb on Pt (7−), 4.73 eV for Sb on Pt (6−, spin 1/2), 2.48 eV for Hf on Sb (3−), 2.49 eV for Pt on Hf (3−, spin 1/2), 2.52 eV for the Sb vacancy (3−, spin 1), 4.27 eV for Sb on Zr (5−), 2.61 eV for Zr on Sb (3−), 2.65 eV for Hf on Pt (3−, spin 1/2), 0.89 eV for Hf on Sb (−), 2.76 eV for Sb on Pt (3−), 1.87 eV for the Hf vacancy (2−, spin 1), 1.88 eV for interstitial Pt (2−), 1.94 eV for Zr on Pt (2−), 3.92 eV for Sb on Zr (4−, spin 1/2), 3.05 eV for Pt on Zr (3−, spin 1/2), 5.08 eV for Sb on Pt (5−), 2.04 eV for Hf on Sb (2−, spin 1/2), 1.09 eV for the Pt vacancy (−, spin 1/2), 2.19 eV for Pt on Sb (2−, spin 1/2), 4.54 eV for Sb on Pt (4−, spin 1/2), 2.28 eV for Zr on Sb (2−, spin 1/2), 2.28 eV for interstitial Zr (2−), 3.45 eV for Sb on Zr (3−), 2.32 eV for Hf on Pt (2−), 2.46 eV for interstitial Hf (2−), 2.48 eV for the Zr vacancy (2−, spin 1), 2.66 eV for the Sb vacancy (2−, spin 1/2), 1.35 eV for Zr on Sb (−), 2.81 eV for Sb on Pt (2−, spin 1/2), 2.85 eV for Pt on Hf (2−), 2.95 eV for interstitial Sb (2−, spin 1/2), 3.47 eV for Pt on Zr (2−), 1.82 eV for interstitial Pt (−, spin 1/2), 1.82 eV for Zr on Pt (−, spin 1/2), 1.83 eV for Sb on Hf (−), 2.06 eV for Sb on Zr (−), 2.14 eV for interstitial Zr (−, spin 1/2), 2.15 eV for Hf on Pt (−, spin 1/2), 2.31 eV for interstitial Hf (−, spin 1/2), 2.70 eV for Pt on Sb (−), 2.79 eV for Sb on Pt (−), 2.93 eV for interstitial Sb (−), 2.95 eV for the Sb vacancy (−), 2.99 eV for the Hf vacancy (−, spin 1/2), 3.50 eV for the Zr vacancy (−, spin 1/2), 3.73 eV for Pt on Hf (−, spin 1/2) and 4.06 eV for Pt on Zr (−, spin 1/2). Where a defect costs more at a greater charge, by these energies it never takes that charge with the Fermi level in the gap. Around the Hf vacancy (4−), its 4 nearest Pt (at first 2.69 Å away) move about 0.2 Å outwards, and its 6 nearest Sb (at first 3.12 to 3.19 Å away) move about 0.15 Å inwards.", "The Hf vacancy (2+), the Pt vacancy (2+), the Pt vacancy (+), Hf on Zr (2+), Hf on Zr (+), Hf on Sb (5+), Hf on Sb (4+), Zr on Hf (2+), Zr on Hf (+), Zr on Sb (5+), Zr on Sb (4+), Pt on Hf (4+), Pt on Hf (3+), Pt on Sb (3+), Pt on Sb (2+), Sb on Hf (3+), Sb on Hf (2+), Sb on Zr (3+) and Sb on Zr (2+) are left out, since each doesn't hold that charge here, and takes electrons from the valence band or from distant atoms. Interstitial Sb (2+), interstitial Hf (4−), interstitial Hf (3−), interstitial Zr (4−), interstitial Zr (3−), interstitial Pt (4−), interstitial Pt (3−), interstitial Sb (3−), Hf on Zr (2−), Hf on Zr (−), Zr on Hf (2−), Zr on Hf (−), Sb on Hf (3−), Sb on Hf (2−), Sb on Zr (7−), Sb on Zr (2−) and Sb on Zr (6−) are left out, since each doesn't hold that charge here, and gives electrons to the conduction band or to distant atoms. Whether a defect holds a charge was tested only in PBEsol or r²SCAN, so a state that is left out might be held with the Fermi level between r²SCAN's band edge and HSE06's. A hole or an electron in a wide orbital that is made of a band's own states is taken to move with that band's edge from r²SCAN to HSE06. The formation energies above include that change, which is 0.86 eV for the Hf vacancy (+, spin 1/2), 0.86 eV for the Zr vacancy (2+, spin 1), 1.03 eV for the Zr vacancy (4+), 1.03 eV for the Zr vacancy (3+, spin 1/2), 0.68 eV for the Zr vacancy (+, spin 3/2), 0.34 eV for the Sb vacancy (+), 0.34 eV for the Sb vacancy (3+), 0.17 eV for the Sb vacancy (2+, spin 1/2), 0.05 eV for interstitial Hf (2+, spin 1), 0.03 eV for interstitial Hf (3+, spin 1/2), 0.08 eV for interstitial Hf (+, spin 1/2), 0.05 eV for interstitial Zr (2+, spin 1), 0.03 eV for interstitial Zr (3+, spin 1/2), 0.08 eV for interstitial Zr (+, spin 3/2), 0.17 eV for interstitial Pt (2+, spin 1), 0.68 eV for interstitial Pt (4+), 0.51 eV for interstitial Pt (3+, spin 1/2), 0.34 eV for Hf on Sb (+, spin 1), 0.68 eV for Hf on Sb (3+), 0.51 eV for Hf on Sb (2+, spin 1/2), 0.17 eV for Zr on Sb (+, spin 1), 0.68 eV for Zr on Sb (3+), 0.51 eV for Zr on Sb (2+, spin 1/2), 0.34 eV for Pt on Zr (4+), 0.17 eV for Pt on Zr (3+, spin 1/2), 0.34 eV for Sb on Hf (+), 0.03 eV for Sb on Pt (2+, spin 1/2), 0.34 eV for the Hf vacancy (2−, spin 1), 0.51 eV for the Hf vacancy (−, spin 1/2), 0.17 eV for the Hf vacancy (3−, spin 1/2), 0.34 eV for the Zr vacancy (2−, spin 1), 0.51 eV for the Zr vacancy (−, spin 1/2), 0.17 eV for the Zr vacancy (3−, spin 1/2), 0.05 eV for the Pt vacancy (2−), 0.10 eV for the Pt vacancy (4−), 0.03 eV for the Pt vacancy (−, spin 1/2), 0.08 eV for the Pt vacancy (3−, spin 1/2), 0.05 eV for the Sb vacancy (4−, spin 1/2), 0.15 eV for interstitial Hf (2−), 0.13 eV for interstitial Hf (−, spin 1/2), 0.15 eV for interstitial Zr (2−), 0.13 eV for interstitial Zr (−, spin 1/2), 0.05 eV for interstitial Pt (2−), 0.03 eV for interstitial Pt (−, spin 1/2), 0.03 eV for interstitial Sb (2−, spin 1/2), 0.05 eV for Hf on Pt (2−), 0.05 eV for Hf on Pt (4−), 0.03 eV for Hf on Pt (−, spin 1/2), 0.08 eV for Hf on Pt (3−, spin 1/2), 0.05 eV for Zr on Pt (4−), 0.03 eV for Zr on Pt (3−, spin 1/2), 0.05 eV for Sb on Zr (5−), 0.03 eV for Sb on Zr (4−, spin 1/2), 0.05 eV for Sb on Pt (3−), 0.10 eV for Sb on Pt (5−), 0.10 eV for Sb on Pt (7−), 0.08 eV for Sb on Pt (4−, spin 1/2) and 0.08 eV for Sb on Pt (6−, spin 1/2)."]}, "run_times": {"this_property": ["Our DFT code, r²SCAN single point (11 atoms, 36 k-points): 18 s on 4 vCPUs (Intel Xeon).", "Our DFT code, HSE06 single point with band energies (11 atoms, 75 k-points, bands at 5 k-points): 4.5 min on 16 vCPUs (Intel Xeon).", "Our DFT code, r²SCAN single point with band energies (11 atoms, 75 k-points, bands at 4 k-points): 11 s on 4 vCPUs (Intel Xeon).", "Our DFT code, r²SCAN DFPT Γ-point phonons, permittivity and Born charges with their ground state (11 atoms, 75 k-points, further k-points of its own for the field's response): 86 s on 16 vCPUs (AMD EPYC).", "pydefect, finite-size charge corrections, 453 runs: 1 to 4 s each on 4 vCPUs, summing to 16 min.", "Its runs, timed or not, include those on the perfect crystal, and any on an element, but not those behind its hull of competing phases."]}}